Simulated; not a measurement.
{"formula": "ZnBr2", "space_group": "I4_1/acd", "property": "relaxed structure and ground state", "method": {"name": "PBE0", "program": "dft", "in_general": "The crystal is relaxed with density functional theory in a plane-wave PAW code, using PBE0, a hybrid functional with a quarter of exact exchange, with spin. DFT starts from a learned potential's guess (PET-MAD or PET-OMat) where that lies near the starting structure, and from the starting structure too where the guess goes far. A few collinear magnetic orders are tried wherever a moment survives, and the relaxation keeps the starting symmetry unless such an order lowers it. All this is at 0 K, for perfectly ordered crystals, without zero-point energy, spin–orbit coupling, a Hubbard U or long-range dispersion forces. Here r²SCAN relaxes each crystal first and searches its magnetic orders. PBE0 then relaxes it again on a coarser k-mesh, and its energy is corrected to the usual mesh by the change that r²SCAN shows between the two. In HSE06, where we tested it, that leaves an error of about 2 meV per atom in an insulator, and up to 20 in a metal. Where both functionals give a crystal no moments and a gap of over 0.15 eV, and r²SCAN shows that the coarser mesh displaces its structure, that is corrected in the same way."}, "values": {"volume_Å3_per_atom": 35.62, "density_g_per_cm3": 3.5, "formation_energy_eV_per_atom": -1.076, "band_gap_eV": 5.58, "least_direct_gap_eV": 5.58, "magnetic_order": "none"}, "structure": {"origin_choice": 2, "cell": {"a": 12.664, "c": 21.322}, "sites": [["Zn", "32g", 0.0872, 0.1248, 0.3109], ["Br", "16d", 0, 0.25, 0.0081], ["Br", "16e", 0.1912, 0, 0.25], ["Br", "32g", 0.0374, 0.0292, 0.8755]], "relaxed_in": "PBE0", "starting_structure": "a measured one from the Crystallography Open Database", "before_relaxation": {"space_group": "I4_1/acd", "origin_choice": 2, "cell": {"a": 11.389, "c": 21.773}, "sites": [["Zn", "32g", 0.1112, 0.1243, 0.3123], ["Br", "16d", 0, 0.25, 0.0043], ["Br", "16e", 0.2366, 0, 0.25], ["Br", "32g", 0.0135, 0.0028, 0.8754]]}}, "measured": ["Measured at an unlisted temperature: a = 11.389 Å and c = 21.773 Å (Zeitschrift für Kristallographie 166, 189, 1984; COD 8104393). The relaxed volume is 21.1% larger. In the measured cell, the relaxed fractional coordinates put the farthest atom 0.52 Å from its measured place."], "notes_on_the_results": {"notes": ["Relaxed ZnBr₂: space group I4_1/acd, 48 atoms in the primitive cell, 35.62 Å³ per atom, 3.50 g/cm³", "Neighbours: Zn has 4 Br (1 at 2.42, 2 at 2.43 and 1 at 2.44 Å) [ZnBr₄ tetrahedron, angles 103 to 112°]. Br1 has 2 Zn at 2.43 Å (105° apart). Br2 has 2 Zn at 2.43 Å (114° apart). Br3 has 2 Zn at 2.42 and 2.44 Å (105° apart). The shortest Zn–Zn distance is 3.86 Å.", "DFT ends in this structure both from the starting structure and from a learned potential's guess. Those two relaxations were in r²SCAN, from whose result PBE0 went on.", "Formation energy: −1.076 eV per atom, from hcp Zn (space group P6_3/mmc) and solid Br₂ (space group Cmce).", "Magnetism: no moments.", "r²SCAN had relaxed the crystal to 31.24 Å³ per atom.", "Band gap (PBE0): 5.58 eV, direct, at Γ. On this structure r²SCAN's gap is 4.15 eV, and direct."]}, "run_times": {"this_calculation": ["The learned potential PET-MAD, first guess at the structure, which DFT may not use (48 atoms): 23 s on 4 vCPUs (AMD EPYC).", "r²SCAN single point, 4 runs (48 atoms): from 17 s (3×3×3 k-mesh) to 33 s (32 k-points) on 16 vCPUs, summing to 1.8 min.", "r²SCAN single point (48 atoms, 4 k-points): 44 s on 4 vCPUs (Intel Xeon).", "r²SCAN relaxation, 2 runs (48 atoms, 5 steps): 24 s (2×2×2 k-mesh) and 43 s (9 k-points) on 16 vCPUs (Intel Xeon).", "PBE0 relaxation, 2 runs (48 atoms, 4 k-points): 55 s (2 steps) and 1.7 min (6 steps) on 32 vCPUs (AMD EPYC).", "r²SCAN single point with band energies, 2 runs (48 atoms, 2×2×2 k-mesh): 18 s (bands at 3 k-points) and 89 s (bands at 15 k-points) on 16 vCPUs.", "PBE0 single point (48 atoms, 4 k-points): 88 s on 32 vCPUs (Intel Xeon).", "Together these used 3.5 vCPU-hours."]}}